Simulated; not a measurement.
{"formula": "MoMn2Co", "space_group": "Fm-3m", "property": "orbital make-up of the electronic states", "method": {"name": "r²SCAN, with Löwdin's projections of the states", "program": "our DFT code", "known_error": "In our tests on 61 crystals, our DFT code and VASP agreed within 0.05 eV on a centre and 1 point on a share nine times in ten, but another choice of orbitals often changes a share by 10 to 60% of itself, and typically moves a centre by 0.1 eV, or by 0.3 for an early metal's d and 0.7 for a metal's p."}, "notes": ["Our DFT code projects the states on free atoms' orbitals, made orthogonal by Löwdin's method, and our own script averages over energy, so counts and shares are approximate.", "A shell's centre is the mean energy of the middle 80% of its filled states, over all its element's atoms, and its marks are the means around their 10% and 90% points. Its count includes its share of the bonds, so a formally empty shell has one too.", "Energies are from the Fermi level, and states are counted down to −12 eV, or −17 for Mo 4d. A shell may have gaps between its marks, so its centre is a mean and needn't be a level. Weight in a distant band can pull a mark far out, and the centre too.", "Densities of states are of both spins, and are converged to about 5%, except beside narrow peaks and in dips. Those at the Fermi level are averaged over about 0.1 eV, so beside a steep edge they take in its tail.", "The rest of the states lies in shells that aren't named, such as most elements' outer s, or in no orbital, as between the atoms. Most metals' empty p shells aren't projected on, so their neighbours' counts and shares take in part of that weight.", "The remaining notes are on the crystal's structure and ground state.", "r²SCAN puts the magnetic metals Cr, Fe and Co too low in energy beside many of their compounds, so one that has been made can seem unstable, most of all where that element is among its competing phases.", "r²SCAN can give a metal moments that are too large, or that the real one lacks, and can choose the wrong order."], "structure": {"cell": {"a": 5.886}, "sites": [["Mo", "4a", 0, 0, 0], ["Mn", "8c", 0.25, 0.25, 0.25], ["Co", "4b", 0.5, 0.5, 0.5]], "relaxed_in": "r²SCAN", "starting_structure": "a calculated one from the Alexandria database"}, "values": {"filled_shells": {"Mo 4d": {"electrons_per_atom": 5.4, "centre_eV": -2.95, "lower_mark_eV": -4.7, "upper_mark_eV": -0.8}, "Mn 3d": {"electrons_per_atom": 5.8, "centre_eV": -2.42, "lower_mark_eV": -4.3, "upper_mark_eV": -0.9}, "Co 3d": {"electrons_per_atom": 7.8, "centre_eV": -1.94, "lower_mark_eV": -3.9, "upper_mark_eV": -0.7}}, "states_at_the_fermi_level_per_eV_per_atom": 0.42, "mean_states_per_eV_per_atom_in_ranges_from_the_fermi_level": {"−1.5 to 0 eV": 1.44, "−0.3 to 0 eV": 0.54, "0 to 0.3 eV": 0.46, "0 to 1.5 eV": 0.61}, "shares_at_the_fermi_level_percent": {"Mo 4d": 31, "Mn 3d": 28, "Co 3d": 17, "the rest": 23}, "states_at_the_fermi_level_per_eV_per_atom_of_its_element": {"Mo 4d": 0.53, "Mn 3d": 0.24, "Co 3d": 0.29}}, "ground_state": {"method": "r²SCAN", "program": "our DFT code", "energy_above_hull_meV_per_atom": 181, "magnetic_order": "ferrimagnetic"}, "notes_on_the_results": {"notes": ["Within 1.5 eV of the Fermi level the density of states, per eV and atom and averaged over about 0.1 eV, is highest (2.95) at −1.05 eV. It stays above half of that from −1.68 to −0.68 eV, which reaches beyond those 1.5 eV. Within 1.5 eV of the Fermi level it is lowest (0.39) at +0.85 eV."]}, "run_times": {"this_property": ["Our DFT code, r²SCAN single point with density of states (4 atoms, 11×11×11 k-mesh, 19×19×19 k-mesh for the density of states, spin-polarised): 30 s on 4 vCPUs (AMD EPYC)."]}}